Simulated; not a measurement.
{"formula": "KMgP", "space_group": "P4/nmm", "property": "electronic permittivity and Born charges", "method": {"name": "HSE06 perturbation theory, with the ions held, on the structure from r²SCAN", "program": "dft", "known_error": "In our tests of HSE06 on 19 crystals without moments, the electronic permittivity was typically 2% from the measured one, and at worst 35% too low."}, "notes": ["The indices and the reflectance, at normal incidence, hold well below the gap and above the vibrations, and the polarisability is by Clausius and Mossotti's relation. A single permittivity is a mean over directions, and the single index and the reflectance follow from the mean electronic permittivity. The principal indices are listed lowest first, and the birefringence is their spread.", "Tensors have x along a and y in the plane of a and b, and a Born tensor is that of the atom at its site's listed position, with a row for each direction of the field.", "The structure's stability wasn't tested in HSE06.", "The remaining notes are on the crystal's structure and ground state.", "The gap in r²SCAN is typically 20 to 30% too narrow, by our tests."], "structure": {"origin_choice": 2, "cell": {"a": 4.448, "c": 7.562}, "sites": [["K", "2c", 0.25, 0.25, 0.3602], ["Mg", "2a", 0.75, 0.25, 0], ["P", "2c", 0.25, 0.25, 0.8151]], "relaxed_in": "r²SCAN", "starting_structure": "a calculated one from the Materials Project"}, "values": {"electronic_permittivity": 5.35, "refractive_index": 2.31, "principal_refractive_indices": [2.157, 2.387, 2.387], "birefringence": 0.23, "reflectance_below_the_gap": 0.157, "electronic_polarisability_Å3_per_formula_unit": 10.6, "electronic_permittivity_tensor": [[5.7, 0, 0], [0, 5.7, 0], [0, 0, 4.65]], "born_charges_e": [{"site": "K", "mean": 1.13, "tensor": [[1.02, 0, 0], [0, 1.02, 0], [0, 0, 1.35]]}, {"site": "Mg", "mean": 1.52, "tensor": [[1.96, 0, 0], [0, 1.96, 0], [0, 0, 0.64]]}, {"site": "P", "mean": -2.65, "tensor": [[-2.98, 0, 0], [0, -2.98, 0], [0, 0, -1.98]]}]}, "ground_state": {"method": "r²SCAN", "program": "dft", "energy_above_hull_meV_per_atom": 0, "magnetic_order": "none"}, "run_times": {"this_property": ["HSE06 single point (6 atoms, 36 k-points): 6 s on 16 vCPUs (AMD EPYC).", "HSE06 DFPT permittivity and Born charges with their ground state (6 atoms, 36 k-points, further k-points of its own for the field's response): 2.0 min on 16 vCPUs (Intel Xeon).", "Together these used 34 vCPU-minutes."]}}